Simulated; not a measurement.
{"formula": "Fe0.75Al0.25Pt3", "space_group": "Pm-3m", "property": "random alloy", "of": {"alloy": "Fe1-xAlxPt3", "x": 0.25}, "method": {"name": "r²SCAN on a special quasirandom cell of 64 atoms, at 0 K and without the entropy of mixing", "program": "The DFT code, and icet 4.0 for the arrangement", "known_error": "We have no test on such alloys, and in our tests on eight alloys of two metals, the mixing energy missed the measured or fitted one by 17 meV per atom on average, and by 48 in Cu–Au."}, "notes": ["In our tests on metals, r²SCAN made strong magnets' moments 14% too large on average, and gave moments to many that have no magnetic order, which can also shift a mixing energy.", "Spin–orbit coupling is left out, though it is strong on Pt, and can change or remove the moments, and with them the order and any gap.", "The cell holds only 4 Al atoms, so it is a rough stand-in for a random alloy.", "The distances are means over each shared site's 12 nearest atoms.", "The formation energy is relative to ferromagnetic bcc Fe, fcc Al and fcc Pt.", "r²SCAN puts the magnetic metals Cr, Fe and Co too low in energy beside many of their compounds, so one that has been made can seem unstable, most of all where that element is among its competing phases. In our tests, the formation energies of CoSb, Co₂P, Zr₂Co, HfCo₂, FeGe, FeSi and Cr₃Si lay about 0.1 to 0.2 eV per atom above measured ones, but those of Pt's alloys with Cr or Fe (CrPt₃, FePt, FePt₃ and Fe₃Pt) lay about as far below."], "caution": "Some of these results are doubtful; see the notes after them.", "structure": {"cell": {"a": 3.886}, "sites": [[{"Fe": 0.75, "Al": 0.25}, "1a", 0, 0, 0], ["Pt", "3c", 0, 0.5, 0.5]], "relaxed_in": "r²SCAN", "starting_structure": "one between the relaxed FePt3 and Pt3Al, both begun in the structure of FePt3, which is a measured one from the Crystallography Open Database"}, "values": {"mixing_energy_meV_per_atom": 1.0, "interaction_parameter_eV_per_shared_site": 0.022, "formation_energy_eV_per_atom": -0.403, "net_spin_moment_μB_per_atom": null, "mean_sizes_of_spin_moments_in_atomic_spheres_μB": {"Fe": 3.61, "Pt": 0.09}, "density_g_per_cm3": 17.94, "volume_Å3_per_atom": 14.67, "volume_above_vegards_law_percent": 0.0, "mean_nearest_neighbour_distances_Å": {"Fe–Pt": 2.75, "Al–Pt": 2.75}}, "ground_state": {"method": "r²SCAN", "program": "dft", "energy_above_hull_meV_per_atom": 4}, "notes_on_the_results": {"notes": ["By a learned potential, Pt3Al would distort in this structure and gain 8 meV per atom. Its energy and volume leave that out, while the alloy's cell was free to distort, so the mixing energy may be too low, and the departure from Vegard's law may be the distortion's.", "The mixing energy takes the end members on the cell's own k-points, and would be 1.2 meV per atom with them on their usual meshes. In our tests on small cells of metals, the k-points left errors of up to 4 meV per atom in the mixing energy.", "The cell's spins were started in the antiferromagnetic order that was found for FePt3. No other start was tried, so a lower state may exist, and a real alloy's spins may be disordered. The mixing energy is taken from each end member's own lowest state, which for Pt3Al has no moments.", "The cell's net moment of 0.16 μB per atom doesn't count as a value, since it depends on how this one arrangement shares the atoms between the two directions of spin.", "The structure is the supercell's average, in FePt3's symmetry, and the atoms lie up to 0.01 Å from its sites. A learned potential took the relaxation's first steps, and DFT finished it.", "Another structure of this formula, one from Alexandria in space group P4/mmm, lies 1 meV per atom below the crystal, which counts as a tie, and has nearly the same volume."]}, "run_times": {"this_property": ["r²SCAN single point, 9 runs: from 4 s (4 atoms, 686 k-points, light settings) to 11 s (8 atoms, 432 k-points, spin-polarised, light settings) on 4 vCPUs, summing to 79 s.", "r²SCAN single point, 3 runs (spin-polarised): from 13 s (16 atoms, 256 k-points, light settings) to 81 s (16 atoms, 864 k-points) on 16 vCPUs, summing to 2.0 min.", "r²SCAN relaxation (4 atoms, 686 k-points, spin-polarised, 5 steps): 7 s on 4 vCPUs (AMD EPYC).", "r²SCAN relaxation, 3 runs (spin-polarised, 5 steps): from 15 s (4 atoms, 3,456 k-points) to 44 s (8 atoms, 300 k-points) on 16 vCPUs, summing to 90 s.", "r²SCAN single point (4 atoms, 686 k-points, spin-polarised, light settings): 10 s on 4 vCPUs (AMD EPYC).", "r²SCAN single point with band energies (8 atoms, 1,728 k-points, bands at 175 k-points, spin-polarised): 30 s on 16 vCPUs (AMD EPYC).", "r²SCAN single point with density of states (8 atoms, 144 k-points, 1,152-point k-mesh for the density of states, spin-polarised): 19 s on 4 vCPUs (AMD EPYC).", "r²SCAN+SOC single point with density of states (8 atoms, 144 k-points, 1,152-point k-mesh for the density of states): 2.0 min on 16 vCPUs (Intel Xeon).", "The learned potential PET-MAD, first guess at the structure, which DFT may not use (4 atoms): 11 s on 4 vCPUs (AMD EPYC).", "r²SCAN single point, 6 runs: from 5 s (4 atoms, 128 k-points, spin-polarised) to 29 s (8 atoms, 1,000 k-points, spin-polarised) on 4 vCPUs (AMD EPYC), summing to 57 s.", "r²SCAN single point (64 atoms, 5×5×5 k-mesh, spin-polarised): 9.6 min on 16 vCPUs (AMD EPYC).", "r²SCAN relaxation, 2 runs (4 atoms): 8 s (686 k-points, 5 steps) and 13 s (3,456 k-points, 4 steps) on 4 vCPUs (AMD EPYC).", "r²SCAN relaxation (64 atoms, 60 k-points, spin-polarised, 4 steps): 6.3 min on 16 vCPUs (AMD EPYC).", "r²SCAN single point with band energies (4 atoms, 686 k-points, bands at 140 k-points): 8 s on 4 vCPUs (AMD EPYC).", "The learned potential PET-OMat, relaxations of the shaken end members, with the choice of their supercell (64 atoms): 41 s on 4 vCPUs (AMD EPYC).", "icet and the learned potential PET-OMat, search for a special quasirandom structure, and its relaxation to start DFT from (64 atoms): 22 s on 4 vCPUs (AMD EPYC).", "Together these used 6.1 vCPU-hours.", "Of these, the runs added for a random alloy's supercell (methods run: r²SCAN, a learned potential) used 5.6 vCPU-hours.", "A calculation may also rest on runs that weren't added for it.", "Its runs, timed or not, include those on its pure end members."]}}